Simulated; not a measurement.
{"formula": "Ba3MnNb2O9", "space_group": "P-3m1", "property": "phonon spectrum", "method": {"name": "harmonic phonons by finite displacements in r²SCAN+U", "program": "The DFT code for the forces and phonopy 4.13 for the interpolation, with our own scripts for the force constants and sums", "known_error": "In our tests of r²SCAN on magnetic insulators, mostly with a U, the highest optical frequency at Γ, without any longitudinal shift, was typically 1% from the measured one and at worst 35% (17 crystals), and the entropy, which lacks the spins' part, up to 22% too low (4)."}, "notes": ["The force constants are from frozen waves at 6 distinct wavevectors, on a superlattice that is at least 11 Å across.", "Its magnetic state has less symmetry than its space group, as has any distortion that comes with it, which can split modes, and where it makes two kinds of one named point, the softer is listed.", "The LO–TO splitting is from Born charges and ε∞ found by perturbation theory with PBEsol+U, on the crystal as relaxed in PBEsol+U, with a U of 3.9 eV on Mn, so the longitudinal modes and the highest frequency are less sure than the rest.", "The optical frequencies at Γ are without the shift of the longitudinal modes.", "The sums over the modes are given whether or not the crystal survives to each temperature, and leave out anharmonicity, thermal expansion and the spins' part.", "An instability between the calculated wavevectors could be missed, as could a weak one to a uniform strain.", "The Debye temperature is that of a Debye spectrum with the same mean frequency, and can lie far from the usual one, which rests on the sound waves.", "The dispersion's lines are in the reciprocal axes of the conventional cell, and run from Γ up to the wave that doubles the primitive cell. A point with * is interpolated, which is least sure for the lowest branches, and can make a real mode imaginary. At ζ = 0 the longitudinal modes have their shift for that direction. The moments make some equivalent directions unlike. Each line is only one of those, and its indices don't say which.", "The remaining notes are on the crystal's structure and ground state.", "In our tests on oxides of divalent Mn or Ni, the gap in r²SCAN with a U was mostly too narrow, by up to 1.8 eV.", "r²SCAN+U can choose the wrong magnetic order, or give one to a crystal that really has none."], "structure": {"cell": {"a": 5.831, "c": 7.169}, "sites": [["Ba", "1a", 0, 0, 0], ["Ba", "2d", "1/3", "2/3", 0.3339], ["Mn", "1b", 0, 0, 0.5], ["Nb", "2d", "1/3", "2/3", 0.8252], ["O", "3e", 0.5, 0, 0], ["O", "6i", 0.1739, 0.8261, 0.6791]], "relaxed_in": "r²SCAN+U (U = 1.7 eV on Mn)", "starting_structure": "a measured one from the Crystallography Open Database"}, "values": {"has_imaginary_modes": false, "highest_frequency_cm-1": 800, "optical_frequencies_at_gamma_cm-1": [93, 95, 95, 95, 104, 104, 118, 119, 126, 128, 141, 141, 146, 150, 150, 158, 158, 190, 220, 220, 238, 242, 242, 260, 283, 283, 296, 361, 361, 394, 394, 415, 416, 481, 481, 537, 553, 553, 594, 594, 786, 786], "highest_longitudinal_frequency_at_gamma_cm-1": 790, "frequencies_at_zone_boundary_cm-1": {"A": [60, 60, 72, 72, 88, 88, 88, 91, 111, 111, 111, 114, 128, 128, 155, 155, 158, 175, 178, 188, 188, 206, 206, 233, 273, 273, 282, 285, 285, 338, 338, 396, 400, 400, 415, 431, 475, 475, 554, 555, 597, 597, 698, 769, 800], "M": [78, 79, 82, 87, 90, 90, 92, 92, 108, 117, 146, 147, 155, 161, 177, 180, 185, 188, 192, 203, 211, 220, 230, 243, 255, 265, 303, 314, 331, 340, 348, 365, 370, 422, 425, 438, 465, 478, 496, 561, 593, 608, 738, 765, 772], "L": [82, 85, 87, 87, 90, 93, 94, 95, 126, 131, 134, 150, 154, 163, 165, 168, 188, 190, 192, 211, 212, 217, 232, 240, 249, 270, 288, 307, 325, 327, 351, 363, 366, 422, 425, 431, 470, 472, 515, 554, 594, 619, 713, 769, 775]}, "dispersion_cm-1": {"(ζ, 0, 0)": {"ζ = 0": [0, 0, 0, 93, 95, 95, 95, 104, 105, 119, 126, 128, 138, 141, 146, 147, 150, 151, 158, 190, 220, 220, 230, 238, 242, 260, 283, 283, 296, 361, 361, 394, 394, 400, 415, 416, 481, 513, 537, 553, 553, 594, 704, 785, 786], "ζ = 1/4*": [52, 52, 87, 89, 91, 92, 97, 102, 102, 121, 134, 135, 147, 152, 157, 165, 172, 175, 191, 193, 203, 214, 230, 241, 255, 262, 267, 303, 318, 348, 355, 384, 386, 412, 420, 427, 474, 495, 509, 556, 587, 594, 719, 778, 779], "ζ = 1/2": [78, 79, 82, 87, 90, 90, 92, 92, 108, 117, 146, 147, 155, 161, 177, 180, 185, 188, 192, 203, 211, 220, 230, 243, 255, 265, 303, 314, 331, 340, 348, 365, 370, 422, 425, 438, 465, 478, 496, 561, 593, 608, 738, 765, 772]}, "(ζ, ζ, 0)": {"ζ = 0": [0, 0, 0, 93, 95, 95, 95, 104, 105, 119, 126, 128, 138, 141, 146, 147, 150, 151, 158, 190, 220, 220, 230, 238, 242, 260, 283, 283, 296, 361, 361, 394, 394, 400, 415, 416, 481, 513, 537, 553, 553, 594, 704, 785, 786], "ζ = 1/3*": [81, 81, 81, 86, 87, 87, 95, 102, 102, 139, 145, 145, 152, 153, 155, 197, 198, 198, 204, 204, 210, 239, 239, 244, 248, 292, 308, 308, 326, 326, 346, 359, 359, 426, 426, 438, 462, 489, 489, 571, 571, 613, 747, 766, 766], "ζ = 1/2": [78, 79, 82, 87, 90, 90, 92, 92, 108, 117, 146, 147, 155, 161, 177, 180, 185, 188, 192, 203, 211, 220, 230, 243, 255, 265, 303, 314, 331, 340, 348, 365, 370, 422, 425, 438, 465, 478, 496, 561, 593, 608, 738, 765, 772]}, "(0, 0, ζ)": {"ζ = 0": [0, 0, 0, 95, 95, 95, 96, 104, 104, 118, 119, 128, 141, 141, 144, 146, 150, 151, 158, 158, 220, 220, 238, 242, 242, 248, 260, 283, 283, 361, 361, 394, 394, 405, 416, 418, 481, 481, 553, 553, 594, 594, 679, 785, 790], "ζ = 1/4*": [37, 37, 70, 85, 85, 96, 104, 105, 109, 109, 110, 111, 125, 125, 143, 152, 152, 167, 176, 176, 216, 216, 216, 235, 251, 251, 276, 288, 288, 350, 350, 398, 398, 403, 410, 429, 478, 478, 554, 554, 596, 596, 688, 776, 797], "ζ = 1/2": [60, 60, 72, 72, 88, 88, 88, 91, 111, 111, 111, 114, 128, 128, 155, 155, 158, 175, 178, 188, 188, 206, 206, 233, 273, 273, 282, 285, 285, 338, 338, 396, 400, 400, 415, 431, 475, 475, 554, 555, 597, 597, 698, 769, 800]}}, "density_of_states": {"bin_width_cm-1": 50, "percent_of_modes": [0, 16, 12, 14, 12, 7, 7, 5, 7, 5, 2, 5, 1, 0, 2, 4, 0]}, "mean_frequency_cm-1": 291, "mean_frequency_by_element_cm-1": {"Ba": 101, "Mn": 193, "Nb": 251, "O": 375}, "debye_temperature_of_the_mean_frequency_K": 559, "widest_gap_cm-1": 59, "branch_groups": [{"branches": 36, "range_cm-1": [0, 438], "kinetic_energy_percent": {"O": 51, "Ba": 25, "Nb": 15}}, {"branches": 6, "range_cm-1": [462, 620], "kinetic_energy_percent": {"O": 94}}, {"branches": 1, "range_cm-1": [679, 747], "kinetic_energy_percent": {"O": 91}}, {"branches": 2, "range_cm-1": [761, 800], "kinetic_energy_percent": {"O": 97}}], "zero_point_energy_meV_per_atom": 54.2, "vibrational_free_energy_meV_per_atom": {"50 K": 54, "100 K": 52, "200 K": 39, "298 K": 18, "600 K": -86, "1000 K": -280}, "vibrational_entropy_J_per_K_mol_atoms": {"50 K": 2.0, "100 K": 7.1, "200 K": 16.9, "298 K": 24.6, "600 K": 40.2, "1000 K": 52.5}, "isochoric_heat_capacity_J_per_K_mol_atoms": {"50 K": 4.5, "100 K": 10.7, "200 K": 17.5, "298 K": 20.6, "600 K": 23.6, "1000 K": 24.4}, "isochoric_specific_heat_at_298_K_J_per_g_K": 0.387, "mean_on_site_force_constant_N_per_m": {"Ba": 100, "Mn": 132, "Nb": 458, "O": 166}, "rms_displacement_along_one_axis_at_298_K_Å": {"Ba": 0.082, "Mn": 0.072, "Nb": 0.058, "O": 0.092}, "rms_displacement_along_one_axis_at_0_K_Å": {"Ba": 0.037, "Mn": 0.042, "Nb": 0.031, "O": 0.061}, "rms_displacement_by_axis_at_298_K_Å": {"Ba": {"c": 0.082, "perpendicular to c": 0.082}, "Mn": {"c": 0.072, "perpendicular to c": 0.072}, "Nb": {"c": 0.055, "perpendicular to c": 0.059}, "O": {"c": 0.092, "perpendicular to c": 0.092}}}, "ground_state": {"method": "r²SCAN+U", "program": "dft", "energy_above_hull_meV_per_atom": 0, "magnetic_order": "antiferromagnetic"}, "notes_on_the_results": {"notes": ["The zone's boundary is listed only where a wave doubles the cell. The softest mode there has 64% of its kinetic energy on Ba, 23% on Nb and 13% on O, and moves the atoms mostly perpendicular to c. Ba moves furthest.", "The forces are those of its calculated antiferromagnetic order at 0 K."]}, "run_times": {"this_property": ["r²SCAN+U single point, 132 runs (spin-polarised): from 30 s (30 atoms, 64 k-points) to 3.7 min (60 atoms, 32 k-points) on 16 vCPUs, summing to 3.1 h.", "PBEsol+U single point (30 atoms, 24 k-points, spin-polarised): 26 s on 4 vCPUs (AMD EPYC).", "PBEsol+U single point (30 atoms, 90 k-points, spin-polarised): 17 s on 16 vCPUs (AMD EPYC).", "PBEsol+U relaxation (30 atoms, 24 k-points, spin-polarised, 6 steps): 18 s on 16 vCPUs (AMD EPYC).", "PBEsol+U single point with band energies, 3 runs (30 atoms, 90 k-points, spin-polarised): from 16 s (bands at 10 k-points) to 40 s (bands at 73 k-points) on 16 vCPUs (AMD EPYC), summing to 80 s.", "PBEsol+U DFPT permittivity and Born charges with their ground state (30 atoms, 36 k-points, 144-point k-mesh for the field's response in a reduced basis, spin-polarised): 7.9 min on 16 vCPUs (AMD EPYC).", "phonopy, phonon spectrum and thermal properties from given force constants (15 atoms): 23 s on 4 vCPUs (Intel Xeon).", "phonopy, phonon density of states from given force constants (15 atoms): 11 s on 4 vCPUs (Intel Xeon).", "phonopy, phonon dispersion from given force constants (15 atoms): 2 s on 4 vCPUs (Intel Xeon).", "Together these used 53 vCPU-hours."]}}